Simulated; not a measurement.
{"title": "First ligand exchange, on α-quartz SiO₂(10-10) with 7.6 vicinal silanols per nm²: WF₆ binds at O–H and loses F as HF", "sort": "first ligand exchange", "process": "Steps of this sort occur in a precursor's half-cycle of atomic layer deposition. These molecules and this surface are one of many combinations that were calculated for comparison, and need not be a working process.", "equation": "O–H* + WF₆ → O–WF₅* + HF", "notation": "A star marks what is bound to the surface.", "surface": "α-quartz SiO₂(10-10) with 7.6 vicinal silanols per nm²", "molecules": ["WF₆, tungsten hexafluoride", "HF, hydrogen fluoride"], "series": [{"series": "on several surfaces: WF₆ binds at X–H and loses F as HF", "what_changes": "the surface", "here": "α-quartz SiO₂(10-10) with 7.6 vicinal silanols per nm²"}], "method": {"slab": "The slab was cut from the bulk crystal, with six planes of Si. Its lowest layers are held at the bulk's places, and their cut bonds are capped with OH. Its top was annealed with the learned potential PET-MAD-S 1.6, and r²SCAN+rVV10 then chose among several forms. The cell has r²SCAN+rVV10's own lattice constants. For this record DFT relaxed all but the 50 held atoms of the slab's 120 (Si₃₀H₂₀O₇₀), in a periodic cell of 11.12 by 11.80 Å at 85° (1.31 nm²) that is 27.5 Å high.", "dft": "Plane-wave PAW DFT in our DFT code, with a cutoff of 570 eV (around which the plane waves fade out), the Γ point alone, Gaussian smearing of 0.01 eV and a dipole correction. Each gas is one molecule in a box, at the same cutoff. Structures were converged on r²SCAN+rVV10's own forces, to 0.03 eV/Å unless a doubt says otherwise, by our optimiser, in which a learned potential only chooses the next point. Each energy is then a single point with a search for lower electronic states, magnetic ones included. The values in HSE06-D3(BJ), rev-vdW-DF2, RPBE and ωB97M-V are such single points on r²SCAN+rVV10's structures, and not those methods' own minima or saddles. RPBE has no dispersion term, so can put a state that dispersion binds, as it does a large adsorbed molecule, far too high.", "search": "Paths were searched with the potential PET-MAD (PET-MAD-S 1.6, learned from r²SCAN without spin), with D3(BJ) added. From 16 choices of reacting atoms it relaxed 209 poses with the bonds half made, tried to climb from 32 of them to saddles, and drove the bonds from 20 other starts, and found 42 paths, repeats included. The choices were of these sorts: at an OH bonded to one Si, with that group's own hydrogen; at an OH bonded to one Si, with the proton of a neighbour, an OH bonded to one Si; at an OH bonded to one Si, with that group's own hydrogen, from a start that also touches an OH bonded to one Si. A second learned potential made 181 further searches for saddles and relaxed 200 poses of the adsorbed gas. The path that is given began as the second potential's proposal. 5 of the lowest paths were then tried in DFT. The record gives one that runs downhill from the gas if there is one, and otherwise the lowest, preferring those without side reactions. Each saddle has a negative curvature in DFT, and was followed down on both sides. A lower path, or another reaction altogether, may exist. Any barrier between the gas and the path's start wasn't searched for in DFT.", "zero_point_terms": "They are harmonic, from the vibrations of 13 atoms at and around the reacting bonds, with all the others held. Each is for r²SCAN+rVV10's own states, and needn't suit a method whose value is between others.", "warnings": "The optimiser's points go through the program's interface for dynamics, which can warn of a trajectory's energy whenever the search jumps to an unrelated structure. A real change of electronic state at a given structure shows against its single point, and is then listed as a doubt."}, "known_errors": ["This sort of step missed our check against measurements. Against 4 measured apparent activation energies, of silanes with silica's OH and of water with Al–CH₃, with zero-point terms added, r²SCAN+rVV10 was off by 0.27 eV on average (31% of their mean size), and too low in 2. On the same structures the error was 0.26 eV (30%) in HSE06-D3(BJ), 0.28 eV (33%) in rev-vdW-DF2, 0.48 eV (56%) in RPBE. Of 5 differences over 0.3 eV between those cases, r²SCAN+rVV10 had the right sign in 3, and was off by 0.45 eV (55%) on average. One reference was measured in supercritical CO₂, and one is our slope through two measured rates. No barrier of a metal precursor, or on a nitride, was checked. As a rough test of energies, one molecule's ligand exchanges in r²SCAN+rVV10 released this share of a whole cycle's measured heat, which includes the film's condensation: 72% for Al₂O₃.", "In 97 random steps of this kind, searched with one potential, a second search with twice the tries found a path more than 0.1 eV lower, or one with no barrier, in 16, where barriers averaged 0.9 eV. Three slower ones hadn't ended, and neither search can find a mechanism that wasn't among its routes.", "On our structures, mostly of non-metals, VASP's single points repeated 133 of r²SCAN+rVV10's barriers to 0.008 eV on average (1% of their mean size), and 159 reaction energies to 0.012 eV (1%). A finer k-mesh moved such values by under 0.01 eV on average (under 1%), and by 0.17 eV at most.", "Energies are electronic ones, extrapolated to no smearing, with no zero-point, thermal or entropy terms and no spin–orbit coupling. They hold for this slab and coverage, and the slab's size wasn't varied for this case."], "reacting_bonds": {"site_and_mechanism": "at an OH bonded to one Si, with the proton of a neighbour, an OH bonded to one Si", "bonds_to_form": ["H106–F123", "W121–O111"], "bonds_to_break": ["O101–H106"], "pairs_that_the_search_drew_together": ["H116–O101"], "bonds_free_to_break_or_stay": ["W121–F123", "O111–H116"]}, "outcome": "One saddle was found on the path.", "values": [{"quantity": "barrier", "definition": "The energy of the saddle less that of the adsorbed complex. The path itself starts 0.06 eV above the latter, and no barrier between those two was calculated.", "eV": {"r²SCAN+rVV10": 0.54, "HSE06-D3(BJ)": 0.64, "rev-vdW-DF2": 0.68, "RPBE": 1.28, "ωB97M-V": 0.63}, "agreement": "The slab's 4 methods with dispersion span 0.14 eV, or 26% of r²SCAN+rVV10's value.", "zero_point_term_to_add_eV": {"r²SCAN+rVV10": -0.05}}, {"quantity": "saddle's energy from the gas", "definition": "The energy of the saddle less that of the reactants apart. It's negative where the saddle lies below the gas's level.", "eV": {"r²SCAN+rVV10": 0.16, "HSE06-D3(BJ)": 0.27, "rev-vdW-DF2": 0.44, "RPBE": 1.53, "ωB97M-V": 0.28}, "agreement": "The slab's 4 methods with dispersion agree on the sign, and span 0.28 eV, or 175% of r²SCAN+rVV10's value. RPBE, without dispersion, has the same sign as r²SCAN+rVV10.", "zero_point_term_to_add_eV": {"r²SCAN+rVV10": -0.04}}, {"quantity": "reverse barrier", "definition": "The energy of the saddle less that of the path's end.", "eV": {"r²SCAN+rVV10": 0.07, "HSE06-D3(BJ)": 0.1, "rev-vdW-DF2": 0.08, "RPBE": 0.19, "ωB97M-V": 0.13}, "agreement": "The slab's 4 methods with dispersion span 0.06 eV.", "zero_point_term_to_add_eV": {"r²SCAN+rVV10": -0.05}}, {"quantity": "largest rise", "definition": "Each method's own largest rise from one state to a later one, between the reactants and the products, among the states that it calculated. In r²SCAN+rVV10 it's from the adsorbed complex to the products apart.", "eV": {"r²SCAN+rVV10": 0.57, "HSE06-D3(BJ)": 0.64, "rev-vdW-DF2": 0.68, "RPBE": 1.53, "ωB97M-V": 0.63}, "agreement": "The slab's 4 methods with dispersion span 0.11 eV, or 19% of r²SCAN+rVV10's value.", "zero_point_term_to_add_eV": {"r²SCAN+rVV10": -0.11}}, {"quantity": "adsorption energy", "definition": "The energy of the adsorbed complex less that of the reactants apart. It's negative where the gas binds, before it reacts. Only places near the reacting sites were searched.", "eV": {"r²SCAN+rVV10": -0.38, "HSE06-D3(BJ)": -0.36, "rev-vdW-DF2": -0.24, "RPBE": 0.25, "ωB97M-V": -0.36}, "agreement": "The slab's 4 methods with dispersion agree on the sign, and span 0.14 eV, or 37% of r²SCAN+rVV10's value. RPBE, without dispersion, has the opposite sign to r²SCAN+rVV10.", "zero_point_term_to_add_eV": {"r²SCAN+rVV10": 0.01}}, {"quantity": "reaction energy", "definition": "The energy of the products apart less that of the reactants apart. It's negative where the step releases energy. The surface after was relaxed from this path's end, and may not be in its lowest form.", "eV": {"r²SCAN+rVV10": 0.19, "HSE06-D3(BJ)": 0.03, "rev-vdW-DF2": 0.27, "RPBE": 0.69, "ωB97M-V": 0.12}, "agreement": "The slab's 4 methods with dispersion agree on the sign, and span 0.24 eV, or 126% of r²SCAN+rVV10's value. RPBE, without dispersion, has the same sign as r²SCAN+rVV10.", "zero_point_term_to_add_eV": {"r²SCAN+rVV10": -0.1}}, {"quantity": "reaction energy before anything leaves", "definition": "The energy of the path's end less that of the reactants apart.", "eV": {"r²SCAN+rVV10": 0.09, "HSE06-D3(BJ)": 0.17, "rev-vdW-DF2": 0.36, "RPBE": 1.34, "ωB97M-V": 0.14}, "agreement": "The slab's 4 methods with dispersion agree on the sign, and span 0.27 eV. RPBE, without dispersion, has the same sign as r²SCAN+rVV10.", "zero_point_term_to_add_eV": {"r²SCAN+rVV10": 0.0}}, {"quantity": "desorption energy of what leaves", "definition": "The energy of the products apart less that of the path's end. It includes the surface's relaxation afterwards, and no barrier to it was searched for.", "eV": {"r²SCAN+rVV10": 0.1, "HSE06-D3(BJ)": -0.14, "rev-vdW-DF2": -0.09, "RPBE": -0.65, "ωB97M-V": -0.03}, "agreement": "The slab's 4 methods with dispersion disagree on the sign, and span 0.24 eV. RPBE, without dispersion, has the opposite sign to r²SCAN+rVV10.", "zero_point_term_to_add_eV": {"r²SCAN+rVV10": -0.1}}], "rate_constants": {"about": "log₁₀ of rates in s⁻¹ over one saddle at one site, by harmonic transition-state theory. Each takes its method's energies, and r²SCAN+rVV10's quantum vibrations of the atoms that the zero-point terms cover, with those under 50 cm⁻¹ raised to that. The spread is that of the methods with dispersion. It isn't the whole error, since tunnelling, other paths, anharmonic motion and the other atoms' entropy are left out. None is given where a barrier is too low for the theory, or from a molecule that the method binds by under 3kT. They haven't been checked against measurements, and aren't rates of growth or etching.", "tables": [{"of": "From the gas over the saddle. It's for a free site and an ideal gas at 1 Torr, and holds while adsorbed molecules mostly desorb again. None is given where they would mostly fill the site.", "rates": [{"celsius": 100, "log10_per_second": {"r²SCAN+rVV10": -1.6, "HSE06-D3(BJ)": -3.1, "rev-vdW-DF2": -5.4, "RPBE": -20.1, "ωB97M-V": -3.2}, "spread_in_decades": 3.8}, {"celsius": 200, "log10_per_second": {"r²SCAN+rVV10": -1.2, "HSE06-D3(BJ)": -2.4, "rev-vdW-DF2": -4.2, "RPBE": -15.8, "ωB97M-V": -2.4}, "spread_in_decades": 3.0}, {"celsius": 300, "log10_per_second": {"r²SCAN+rVV10": -0.9, "HSE06-D3(BJ)": -1.9, "rev-vdW-DF2": -3.4, "RPBE": -13.0, "ωB97M-V": -1.9}, "spread_in_decades": 2.5}, {"celsius": 400, "log10_per_second": {"r²SCAN+rVV10": -0.7, "HSE06-D3(BJ)": -1.5, "rev-vdW-DF2": -2.8, "RPBE": -10.9, "ωB97M-V": -1.6}, "spread_in_decades": 2.1}]}, {"of": "From the adsorbed complex over the saddle. The molecule can desorb instead, so this doesn't rank gases by how readily they react.", "rates": [{"celsius": 100, "log10_per_second": {"r²SCAN+rVV10": 4.8, "HSE06-D3(BJ)": 3.5, "rev-vdW-DF2": 2.9, "RPBE": null, "ωB97M-V": 3.6}, "spread_in_decades": 1.9}, {"celsius": 200, "log10_per_second": {"r²SCAN+rVV10": 6.1, "HSE06-D3(BJ)": 5.1, "rev-vdW-DF2": 4.6, "RPBE": null, "ωB97M-V": 5.1}, "spread_in_decades": 1.5}, {"celsius": 300, "log10_per_second": {"r²SCAN+rVV10": 6.9, "HSE06-D3(BJ)": 6.1, "rev-vdW-DF2": 5.7, "RPBE": null, "ωB97M-V": 6.1}, "spread_in_decades": 1.2}, {"celsius": 400, "log10_per_second": {"r²SCAN+rVV10": 7.5, "HSE06-D3(BJ)": 6.8, "rev-vdW-DF2": 6.4, "RPBE": null, "ωB97M-V": 6.8}, "spread_in_decades": 1.1}]}]}, "notes": ["A separate search over sites and conformers found no product of this equation alone that lies more than 0.05 eV below this path's."], "states": {"about": "All of these are r²SCAN+rVV10's, unless a key names another method. An atom's number is its place in the cell, and a bonded neighbour is any atom within about 1.3 times the sum of the covalent radii, which at a saddle can be a mere contact. Energies count from the surface before the step, with any arriving gas far away. An imaginary wavenumber is from DFT's curvature along a direction that the optimiser's model gave, so its size is a lower limit. Stiff vibrations are the harmonic ones above 1300 cm⁻¹, of the atoms around the reacting bonds alone. A slab's gap and edges are those of the whole thin slab at its k-points, surface states and underside included, so they aren't the material's own. Where a molecule has no bound empty level, its LUMO is a state of its box. The dipole is the whole cell's, and is positive where its positive end is on top.", "in_order": [{"state": "the surface before the step", "is": "a minimum", "lengths_Å": {"O101–H106": 0.97, "H116–O101": 1.74, "O111–H116": 0.98}, "stiff_vibrations_per_cm": [3436, 3662], "bonded_neighbours_Å": {"O101": "H106 0.97, Si66 1.64", "H106": "O101 0.97", "O111": "H116 0.98, Si71 1.61", "H116": "O111 0.98"}, "bader_charges_e": {"O101": -1.46, "H106": 0.64, "O111": -1.49, "H116": 0.66}, "gap_eV": {"r²SCAN+rVV10": 6.46, "HSE06-D3(BJ)": 7.56}, "band_edges_from_the_vacuum_eV": {"r²SCAN+rVV10": {"highest_filled": -8.51, "lowest_empty": -2.05}, "HSE06-D3(BJ)": {"highest_filled": -9.41, "lowest_empty": -1.85}}, "dipole_e_Å": -0.24}, {"state": "the arriving gas", "is": "a molecule of WF₆", "lengths_Å": {"W121–F123": 1.84}, "bonded_neighbours_Å": {"W121": "F127 1.84, F126 1.84, F125 1.84, F122 1.84, F123 1.84, F124 1.84", "F123": "W121 1.84"}, "bader_charges_e": {"W121": 3.51, "F123": -0.58}, "homo_lumo_gap_eV": {"r²SCAN+rVV10": 5.94, "HSE06-D3(BJ)": 7.39}}, {"state": "the adsorbed complex", "is": "a minimum off the path, the lowest that was found with the gas whole, which may lie at another site", "energy_eV": -0.38, "lengths_Å": {"W121–F123": 1.83, "F124–Si75": 3.2, "F124–H106": 2.4}, "stiff_vibrations_per_cm": [3456, 3700], "bonded_neighbours_Å": {"Si75": "O76 1.61, O115 1.62, O60 1.62, O64 1.62", "H106": "O101 0.97", "W121": "F123 1.83, F127 1.84, F125 1.84, F126 1.84, F122 1.84, F124 1.85", "F123": "W121 1.83", "F124": "W121 1.85"}, "bader_charges_e": {"Si75": 3.35, "H106": 0.64, "W121": 3.51, "F123": -0.58, "F124": -0.61, "sum over the atoms from the gas": -0.02}, "gap_eV": {"r²SCAN+rVV10": 3.12, "HSE06-D3(BJ)": 4.3}, "dipole_e_Å": -0.19}, {"state": "the path's start", "is": "a minimum", "energy_eV": -0.32, "lengths_Å": {"H106–F123": 2.74, "W121–O111": 2.25, "O101–H106": 0.97, "H116–O101": 1.57, "W121–F123": 1.85, "O111–H116": 1.01}}, {"state": "the saddle", "is": "a saddle", "energy_eV": 0.16, "lengths_Å": {"H106–F123": 1.24, "W121–O111": 1.95, "O101–H106": 1.11, "H116–O101": 1.01, "W121–F123": 2.06, "O111–H116": 1.6}, "angles_deg": {"O101–H106–F123": 157, "W121–F123–H106": 118, "F123–W121–O111": 81, "H116–O111–W121": 115}, "imaginary_wavenumber_per_cm": 180, "stiff_vibrations_per_cm": [1471, 1882, 3039], "bonded_neighbours_Å": {"O101": "H116 1.01, H106 1.11, Si66 1.68", "H106": "O101 1.11, F123 1.24", "O111": "Si71 1.64, W121 1.95", "H116": "O101 1.01", "W121": "F126 1.84, F124 1.85, F122 1.86, F125 1.88, F127 1.94, F123 2.06, O111 1.95", "F123": "H106 1.24, W121 2.06"}, "bader_charges_e": {"O101": -1.43, "H106": 0.7, "O111": -1.42, "H116": 0.66, "W121": 3.46, "F123": -0.69}, "gap_eV": {"r²SCAN+rVV10": 3.68, "HSE06-D3(BJ)": 4.93}, "dipole_e_Å": -0.72}, {"state": "the path's end", "is": "a minimum", "energy_eV": 0.09, "lengths_Å": {"H106–F123": 1.02, "W121–O111": 1.88, "O101–H106": 1.36, "H116–O101": 0.97, "W121–F123": 2.22, "O111–H116": 2.39}, "stiff_vibrations_per_cm": [1351, 2250, 3666], "bonded_neighbours_Å": {"O101": "H116 0.97, Si66 1.66", "H106": "F123 1.02", "O111": "Si71 1.63, W121 1.88", "H116": "O101 0.97", "W121": "F126 1.84, F124 1.85, F122 1.86, F125 1.87, F127 1.93, F123 2.22, O111 1.88", "F123": "H106 1.02, W121 2.22"}, "bader_charges_e": {"O101": -1.43, "H106": 0.73, "O111": -1.38, "H116": 0.64, "W121": 3.45, "F123": -0.72}, "gap_eV": {"r²SCAN+rVV10": 3.94, "HSE06-D3(BJ)": 5.18}, "dipole_e_Å": -0.7}, {"state": "the surface after the step", "is": "a minimum", "lengths_Å": {"W121–O111": 1.84, "H116–O101": 0.96, "O111–H116": 3.25}, "stiff_vibrations_per_cm": [3777], "bonded_neighbours_Å": {"O101": "H116 0.96, Si66 1.61", "O111": "Si71 1.65, W121 1.84", "H116": "O101 0.96", "W121": "O111 1.84, F124 1.84, F125 1.84, F126 1.85, F122 1.86, F127 1.88"}, "bader_charges_e": {"O101": -1.46, "O111": -1.31, "H116": 0.63, "W121": 3.46}, "gap_eV": {"r²SCAN+rVV10": 3.46, "HSE06-D3(BJ)": 4.67}, "band_edges_from_the_vacuum_eV": {"r²SCAN+rVV10": {"highest_filled": -8.67, "lowest_empty": -5.22}, "HSE06-D3(BJ)": {"highest_filled": -9.59, "lowest_empty": -4.93}}, "dipole_e_Å": -0.41}, {"state": "the leaving gas", "is": "a molecule of HF", "lengths_Å": {"H106–F123": 0.92}, "stiff_vibrations_per_cm": [4093], "bonded_neighbours_Å": {"H106": "F123 0.92", "F123": "H106 0.92"}, "bader_charges_e": {"H106": 0.72, "F123": -0.72}, "homo_lumo_gap_eV": {"r²SCAN+rVV10": 9.74, "HSE06-D3(BJ)": 10.74}}]}, "structures": {"about": "Positions in Å of the reacting groups and the atoms that hold them, with the vacuum along +z. The slab is periodic in its plane, so two bonded atoms may be printed a cell apart. The minima and saddles are r²SCAN+rVV10's.", "the path's start": "Si66 2.74 2.55 13.46; Si71 3.09 -1.80 13.59; O101 2.21 1.52 14.62; H106 1.34 1.64 15.02; O111 3.06 -0.88 14.97; H116 2.77 0.07 14.87; W121 3.37 -1.35 17.14; F122 4.74 -2.38 16.41; F123 2.10 -0.01 17.08; F124 2.33 -1.89 18.58; F125 2.37 -2.74 16.40; F126 4.54 -1.28 18.57; F127 4.49 0.12 16.67", "the saddle": "Si66 2.83 2.59 13.37; Si71 3.05 -1.82 13.59; O101 2.21 1.55 14.54; H106 2.37 1.48 15.64; O111 2.84 -0.87 14.90; H116 2.36 0.56 14.39; W121 3.33 -0.96 16.79; F122 4.93 -1.92 16.88; F123 2.51 0.93 16.74; F124 1.63 -1.08 17.52; F125 2.85 -2.76 16.51; F126 3.79 -0.45 18.49; F127 4.67 0.28 16.14", "the path's end": "Si66 2.79 2.56 13.43; Si71 3.12 -1.82 13.61; O101 2.09 1.61 14.61; H106 2.44 1.27 15.88; O111 2.97 -0.99 15.01; H116 1.58 0.84 14.33; W121 3.43 -1.17 16.83; F122 5.01 -2.12 16.99; F123 2.60 0.89 16.82; F124 1.67 -1.21 17.40; F125 2.95 -2.97 16.60; F126 3.75 -0.62 18.55; F127 4.78 0.10 16.32"}, "run_times": ["search for the step's paths with the learned potential PET-MAD and D3(BJ) (127 atoms): 7,001 s on 16 vCPUs (AMD EPYC).", "first guesses at the step's saddles with the learned potential PET-MAD and D3(BJ) (127 atoms): 353 s on 16 vCPUs (Intel Xeon).", "searches for saddles and their ends with a learned potential, and not DFT, 3 runs (127 atoms): 45 to 297 s each on one shared H100.", "turning groups about their bonds, with no energies: 2 s on 4 vCPUs (AMD EPYC).", "relaxations with a learned potential, and not DFT, 2 runs (125 to 127 atoms): 35 to 38 s each on one shared H100.", "checks of the proposed structures with the learned potential PET-MAD and D3(BJ), 2 runs (127 atoms): 31 to 593 s each on 8 vCPUs (AMD EPYC, Intel Xeon).", "r²SCAN+rVV10 relaxation in our DFT code, with the learned potential PET-MAD choosing the steps, 10 runs (120 to 127 atoms): 60 to 189 s each on 16 vCPUs (AMD EPYC, Intel Xeon).", "r²SCAN+rVV10 single point in our DFT code, with a search for lower electronic states, 13 runs (120 to 127 atoms): 52 to 153 s each on 16 vCPUs (AMD EPYC, Intel Xeon, Intel Xeon 6975P-C).", "r²SCAN+rVV10 relaxation of a molecule in our DFT code, with the learned potential PET-MAD choosing the steps, 2 runs (2 to 7 atoms): 19 to 23 s each on 8 vCPUs (AMD EPYC).", "r²SCAN+rVV10 single point of a molecule in our DFT code, with a search for lower electronic states, 2 runs (2 to 7 atoms): 25 to 31 s each on 8 vCPUs (AMD EPYC, AMD EPYC 9755).", "r²SCAN+rVV10 search for saddles and their ends in our DFT code, with the learned potential PET-MAD choosing the steps (127 atoms): 1,505 s on 16 vCPUs (Intel Xeon).", "search for the lowest product with the learned potential PET-MAD and D3(BJ) (127 atoms): 576 s on 16 vCPUs (Intel Xeon).", "rev-vdW-DF2 single point of a molecule in our DFT code, with a search for lower electronic states, 2 runs (2 to 7 atoms): 14 to 17 s each on 8 vCPUs (AMD EPYC, AMD EPYC 9755).", "RPBE single point of a molecule in our DFT code, with a search for lower electronic states, 2 runs (2 to 7 atoms): 7 to 11 s each on 8 vCPUs (AMD EPYC).", "HSE06-D3(BJ) single point of a molecule in our DFT code, with a search for lower electronic states (7 atoms): 12 s on one H200.", "ωB97M-V single point of a molecule in our DFT code, with a search for lower electronic states (7 atoms): 14 s on one H200.", "HSE06-D3(BJ) single point of a molecule in our DFT code, with a search for lower electronic states (2 atoms): 19 s on 8 vCPUs (AMD EPYC).", "ωB97M-V single point of a molecule in our DFT code, with a search for lower electronic states (2 atoms): 47 s on 8 vCPUs (AMD EPYC).", "rev-vdW-DF2 single point in our DFT code, with a search for lower electronic states (120 atoms): 86 s on 16 vCPUs (Intel Xeon).", "RPBE single point in our DFT code, with a search for lower electronic states (120 atoms): 19 s on 16 vCPUs (AMD EPYC).", "HSE06-D3(BJ) single point in our DFT code, with a search for lower electronic states (120 atoms): 12 s on one H100.", "ωB97M-V single point in our DFT code, with a search for lower electronic states (120 atoms): 26 s on one H100.", "rev-vdW-DF2 single points on 4 structures in our DFT code, with a search for lower electronic states (127 atoms): 312 s on 16 vCPUs (AMD EPYC).", "RPBE single points on 4 structures in our DFT code, with a search for lower electronic states (127 atoms): 131 s on 16 vCPUs (AMD EPYC).", "HSE06-D3(BJ) single points on 4 structures in our DFT code, with a search for lower electronic states (127 atoms): 54 s on one H100.", "ωB97M-V single points on 4 structures in our DFT code, with a search for lower electronic states (127 atoms): 103 s on one H100.", "r²SCAN+rVV10 force constants by finite differences in our DFT code, 5 runs (120 to 127 atoms): 473 to 1,211 s each on 16 vCPUs (AMD EPYC, Intel Xeon).", "r²SCAN+rVV10 force constants by finite differences in our DFT code, 2 runs (2 to 7 atoms): 40 to 131 s each on 8 vCPUs (AMD EPYC)."]}